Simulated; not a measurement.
{"formula": "Zn3(VO)2(PO4)4", "space_group": "Fmm2", "property": "lattice thermal conductivity", "of": {"temperature_K": 300}, "method": {"name": "harmonic phonons by finite displacements in r²SCAN", "program": "Our DFT code for the forces and phonopy 4.13 for the interpolation, with our own scripts for the force constants and sums", "known_error": "In our tests of r²SCAN, 11 of 136 crystals with a measured structure had an imaginary mode, and in 7 crystals whose lowest mode was at 20i to 73i cm⁻¹, VASP's lay within 9 cm⁻¹ of it."}, "notes": ["Wavevectors q are in the reciprocal axes of the conventional cell.", "The remaining notes are on the crystal's structure and ground state.", "The gap in r²SCAN is typically 20 to 30% too narrow, by our tests."], "structure": {"cell": {"a": 12.156, "b": 12.318, "c": 9.282}, "sites": [["Zn", "4a", 0, 0, 0], ["Zn", "8c", 0, 0.119, 0.3936], ["V", "8b", 0.25, 0.25, 0.2121], ["P", "8c", 0, 0.1889, 0.7412], ["P", "8d", 0.1953, 0, 0.2383], ["O", "8b", 0.25, 0.25, 0.0437], ["O", "8c", 0, 0.1161, 0.8673], ["O", "8c", 0, 0.1416, 0.5935], ["O", "8d", 0.1109, 0, 0.3637], ["O", "8d", 0.1398, 0, 0.0939], ["O", "16e", 0.0985, 0.2274, 0.2623], ["O", "16e", 0.2318, 0.1027, 0.7586]], "relaxed_in": "r²SCAN", "starting_structure": "a calculated one from the Alexandria database"}, "values": {"conductivity_W_per_m_K": null}, "ground_state": {"method": "r²SCAN", "program": "our DFT code", "energy_above_hull_meV_per_atom": 48, "magnetic_order": "none"}, "notes_on_the_results": {"notes": ["No conductivity was calculated, since the Boltzmann equation needs every phonon to be real.", "There are imaginary modes at 4 of the 5 wavevectors that were calculated. The lowest calculated mode is 38i cm⁻¹ at q = (1/2, 1/2, 1/2). It has 75% of its kinetic energy on O and 14% on Zn. O moves furthest. So the crystal would distort at 0 K, unless zero-point motion prevents it. Heat can make such a structure stable, which harmonic phonons can't show."]}, "run_times": {"this_property": ["Our DFT code, r²SCAN single point (27 atoms, 4×4×4 k-mesh): 36 s on 4 vCPUs (AMD EPYC).", "Our DFT code, r²SCAN single point, 200 runs: from 13 s (27 atoms, 4×4×4 k-mesh) to 49 s (54 atoms, 32 k-points) on 16 vCPUs (AMD EPYC), summing to 89 min.", "Our DFT code, r²SCAN DFPT permittivity and Born charges with their ground state (27 atoms, 4×4×4 k-mesh, further k-points of its own for the field's response): 49 s on 16 vCPUs (AMD EPYC).", "phonopy, phonon spectrum and thermal properties from given force constants (27 atoms): 9 s on 4 vCPUs (AMD EPYC).", "phonopy, phonon density of states from given force constants (27 atoms): 4 s on 4 vCPUs (AMD EPYC).", "Together these used 24 vCPU-hours."]}}